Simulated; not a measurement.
{"formula": "Ni(H3PO4)2(H2PO4)2", "space_group": "P-1", "property": "effective masses", "method": {"name": "r²SCAN+U+rVV10 without spin–orbit coupling or phonons, as the bare bands' conductivity masses, averaged over each edge's carriers at 300 K", "program": "The DFT code and BoltzTraP2 26.3.1"}, "notes": ["A carrier's mass is the harmonic mean over directions.", "The distance to the next band is the least at one k-point, among the states within 0.1 eV of the edge.", "A density-of-states mass is that of one band with both spins which would hold as many carriers.", "The moments are held in their order, which a real crystal may have lost at 300 K. Another order, even of nearly the same energy, can halve or double a heavy mass.", "Values are capped at 50 mₑ. A heavier mass is only rough, and the interpolation's noise can make it far too light.", "These masses can depend strongly on the U, and with the same U two codes differed by a quarter in one of our tests. Real carriers in such a crystal may hop as small polarons, which are left out.", "Coordinates of k are in the reciprocal axes of the conventional cell.", "The remaining notes are on the crystal's structure and ground state.", "In our tests on oxides of divalent Mn or Ni, the gap in r²SCAN with a U was mostly too narrow, by up to 1.8 eV.", "r²SCAN+U+rVV10 can choose the wrong magnetic order, or give one to a crystal that really has none."], "caution": "Some of these results are doubtful; see the notes after them.", "values": {"electron_mass_mₑ": "over 50", "electron_masses_by_direction_mₑ": {"at 15° from the normal to the bc plane": "over 50", "at 5° from [01−1]": "over 50", "at 13° from [1−1−1]": "over 50"}, "electron_density_of_states_mass_mₑ": 12, "effective_density_of_conduction_states_at_300_K_per_cm3": 1.1e+21, "conduction_bottom_at": "zone-boundary point k = (0, 0.5, −0.5)", "distance_to_the_next_conduction_band_of_its_spin_eV": 0.09, "distance_to_the_conduction_bottom_of_the_other_spin_eV": 1.24, "hole_mass_mₑ": 12, "hole_masses_by_direction_mₑ": {"at 6° from a": 6.0, "at 10° from b": 15, "at 5° from the normal to the ab plane": 41}, "hole_density_of_states_mass_mₑ": 6.6, "effective_density_of_valence_states_at_300_K_per_cm3": 4.3e+20, "valence_top_at": "zone-boundary point k = (0.5, −0.5, 0)", "distance_to_the_next_valence_band_of_its_spin_eV": 0.07, "distance_to_the_valence_top_of_the_other_spin_eV": 0.04}, "structure": {"cell": {"a": 5.201, "b": 7.097, "c": 7.968, "alpha": 100.37, "beta": 97.33, "gamma": 92.69}, "sites": [["Ni", "1a", 0, 0, 0], ["H", "2i", 0.011, 0.6338, 0.7633], ["H", "2i", 0.2265, 0.1325, 0.5741], ["H", "2i", 0.3505, 0.3187, 0.9621], ["H", "2i", 0.3645, 0.9107, 0.2643], ["H", "2i", 0.4023, 0.423, 0.3568], ["P", "2i", 0.0498, 0.3241, 0.752], ["P", "2i", 0.4316, 0.8281, 0.7712], ["O", "2i", 0.0991, 0.4971, 0.2718], ["O", "2i", 0.1034, 0.2326, 0.5667], ["O", "2i", 0.1056, 0.8158, 0.1715], ["O", "2i", 0.1579, 0.8191, 0.8177], ["O", "2i", 0.3116, 0.3952, 0.8681], ["O", "2i", 0.3499, 0.1636, 0.0818], ["O", "2i", 0.442, 0.6483, 0.6263], ["O", "2i", 0.4662, 0.0096, 0.6862]], "relaxed_in": "r²SCAN+U+rVV10 (U = 2.4 eV on Ni)", "starting_structure": "a guess, made by putting other elements into another crystal's structure, and relaxing or resizing it with learned potentials"}, "ground_state": {"method": "r²SCAN+U+rVV10", "program": "dft", "energy_above_hull_meV_per_atom": 0, "magnetic_order": "ferromagnetic", "kind_of_order_is_decided_in_this_method": false}, "notes_on_the_results": {"notes": ["Electrons, whose edge lies at the zone-boundary point k = (0, 0.5, −0.5): 71 mₑ at 15° from the normal to the bc plane, 120 at 5° from [01−1] and 220 at 13° from [1−1−1], with a harmonic mean of 110. Their density-of-states mass, that of one band with both spins which would hold as many carriers as all their valleys do, is 12.1 mₑ. At the edge's own wavevector, the next band of its spin lies 0.23 eV higher. Among the states within 0.1 eV of the edge, that vertical distance falls to about 0.09 eV. The other spin's edge lies about 1.24 eV higher.", "HSE06 puts the valence top at zone-boundary point k = (0.5, 0.5, −0.5), so the holes' masses may differ from these.", "The remaining notes are on the crystal's structure and ground state.", "The magnetic order is undecided, since the lowest states are too close to rank with confidence."], "on_the_method": {"known_error": "We have no test on magnets or on bands as narrow as its electrons' and holes', whose masses depend strongly on the functional and the U, and whose real carriers often hop as small polarons."}}, "run_times": {"this_property": ["r²SCAN+U+rVV10 single point with band energies, 4 runs (31 atoms, 160 k-points, spin-polarised): from 52 s (bands at 304 k-points) to 1.7 min (bands at 320 k-points) on 16 vCPUs (Intel Xeon), summing to 5.0 min.", "BoltzTraP2, band interpolation and Boltzmann transport (31 atoms, 8 bands, 362 irreducible k-points): 4 s on 4 vCPUs (Intel Xeon).", "Together these used 80 vCPU-minutes."]}}